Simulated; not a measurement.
{"material": "amorphous SiO₂/largely crystalline HfO₂ with an oxide layer of 75% In and 25% Ho", "family": "dipole layers between amorphous silica and largely crystalline hafnia", "design": {"dopant": "Ho", "codopant": "In", "share": 75}, "added_cations_1e14_per_cm2": {"Ho": 1.81, "In": 5.44}, "method": "Learned potentials made this structure. NEP89 quenched the two films, and PET-MAD relaxed them, and then, with every mass set to 25 u, melted the middle of the stack at 5000 K, held it at 3200 K for 4.5 ps, cooled it to 1400 K in 9 ps and then to 100 K, and relaxed it. r²SCAN in our DFT code at 500 eV (PAW, Γ point, dipole correction) then relaxed it for up to 12 steps, towards 0.12 eV/Å. Atoms tagged 0 stayed where the potentials put them, and those tagged 2 moved as one body. The undoped stacks' and crystalline oxides' values were calculated beforehand in our DFT code, with the same PAW files. A threshold shift is the vacuum step of a blank, which is the same stack with a layer of HfO₂, less this stack's. The learned potential is poor for open 4f shells, so it melted Y in place of Ho, and only the DFT relaxation tells the two apart. There Ho is trivalent, with its 4f electrons held in the core, so their levels are left out of the gap.", "check_against_measurements": "This method missed its check: for six elements, differences between mean shifts were 0.32 V off, where 0.25 was allowed and predicting no change gives 0.44. That supports a large change's direction, and not its size. The other quantities are unchecked. No measured shift was compared for Ho. No measured shift was compared for In.", "limits": "There is no silicon channel, gate metal or fixed charge, and the layer was put at the interface by hand. The potentials have no explicit long-range electrostatics. PET-MAD's energies favour large dipoles more than r²SCAN's do, so it probably exaggerates differences between layers. The slab's free faces can set its gap. The melt's height is fixed by an assumed volume for each oxide, which the added thickness mostly repeats.", "note": "This is one small glass. Its step scatters from glass to glass by 0.6 to 1.2 V, depending on the layer, so only the mean of many is a prediction. A state's shares are as our DFT code divides it among the atoms, and another division would give other shares.", "caution": "Some of these results are doubtful; see the notes after them.", "zero_of_the_shifts": "The blank only adds HfO₂ to HfO₂, which should shift nothing, yet its vacuum step lies 0.26 ± 0.05 V from that of the stack with no layer, for an unknown cause. So the zero of these shifts is unsure by about that much, and those from the blank were mostly more negative than the measured ones. This layer's mean shift is negative from the blank and positive from the stack with no layer, so the calculation doesn't show which way it moves a threshold.", "threshold_shift_of_all_cells_V": {"mean": -0.193, "standard_error": 0.067, "cells": 126, "mean_from_the_stack_with_no_layer": 0.059}, "r2SCAN": {"vacuum_step_hafnia_less_silica_eV": 0.298, "slab_gap_eV": 2.874, "highest_filled_state_shares": {"Si": 0.0, "O": 0.95, "Hf": 0.05, "Ho": 0.0, "In": 0.0}, "lowest_empty_state_shares": {"Si": 0.03, "O": 0.53, "Hf": 0.03, "Ho": 0.01, "In": 0.4}, "threshold_shift_V": -0.694, "largest_force_left_eV_per_angstrom": 0.071, "dopants": {"Ho": {"effective_coordination_number": 5.75, "oxygen_bond_angstrom": 2.297, "share_of_its_oxygens_on_Si": 0.25, "share_of_its_oxygens_on_Hf": 0.83}, "In": {"effective_coordination_number": 4.6, "oxygen_bond_angstrom": 2.127, "share_of_its_oxygens_on_Si": 0.3, "share_of_its_oxygens_on_Hf": 0.78}}, "Si_O_Si_bridges": 43, "oxygens_on_one_Si": 11, "O_O_bonds": 0}, "structure_from_the_learned_potentials": {"cell_angstrom": [10.5, 10.5, 30.0], "elements": "Si O O Si Si Si Si O O Si Si O Si O O O O O O Si O O Si O O O O Si O Si O Si O O O O O O Si O O O Si O Si O Si Si O Si O Si Si O O Si O O O O O O O Si O Si O O O O O O O O O O Hf O O O O O O Hf Hf O Hf Hf Hf Hf O Hf O O Hf Hf Hf O O O O O O Hf Hf O O O O O O O Hf O O Hf O O O O O Hf O Hf O O O O O O O Hf O Hf O Hf Hf O O O Hf O Hf Hf O Ho O O In In O O In O O O Ho O In In In O O O", "tags": "11100111110010101000110110011010100010101011100001110010100110110111010111121121121111111211121121112122112111212211122121112212122112112111221111111111111111111111", "positions_angstrom": [[0.552, 0.853, 13.136], [4.109, 4.322, 10.738], [1.866, 1.095, 12.232], [3.596, 3.694, 6.663], [5.059, 10.08, 8.483], [7.257, 3.437, 12.398], [2.741, 1.978, 19.355], [10.141, 10.239, 12.393], [8.492, 4.106, 13.218], [1.7, 7.439, 11.494], [6.963, 6.134, 8.25], [6.933, 4.547, 8.541], [9.937, 9.478, 10.955], [4.485, 0.013, 5.272], [5.97, 4.444, 12.626], [4.47, 0.942, 7.786], [0.929, 0.508, 14.666], [0.477, 1.61, 7.93], [4.698, 9.013, 7.335], [1.615, 8.083, 7.122], [0.2, 4.87, 14.059], [10.158, 5.758, 9.4], [4.222, 6.594, 6.616], [0.173, 4.17, 11.496], [7.797, 3.508, 10.869], [10.227, 4.294, 7.272], [6.672, 10.283, 8.649], [4.424, 9.148, 11.358], [4.306, 0.101, 12.194], [5.058, 1.201, 6.269], [6.875, 1.982, 12.938], [3.952, 9.093, 5.871], [10.016, 0.054, 9.763], [4.401, 7.62, 5.335], [2.312, 8.982, 5.912], [0.42, 6.954, 7.049], [0.655, 8.43, 10.736], [8.428, 6.353, 7.548], [4.246, 3.119, 9.651], [5.656, 6.439, 7.358], [3.157, 8.197, 11.67], [4.059, 3.789, 8.21], [3.368, 1.424, 11.818], [3.358, 1.885, 10.27], [7.157, 3.218, 9.416], [4.502, 2.638, 5.819], [7.608, 0.792, 7.75], [0.862, 3.185, 7.747], [8.03, 2.126, 8.622], [7.297, 7.691, 11.161], [4.067, 1.274, 15.668], [0.804, 4.924, 10.2], [9.959, 5.845, 7.788], [2.048, 3.235, 6.647], [8.468, 8.793, 10.91], [10.395, 0.1, 8.183], [6.96, 6.938, 9.724], [1.39, 3.783, 9.174], [3.802, 5.15, 6.014], [4.346, 9.623, 9.827], [5.85, 8.425, 15.34], [8.996, 0.065, 7.321], [2.907, 3.982, 15.408], [4.354, 4.254, 12.333], [0.916, 9.347, 7.922], [10.095, 3.856, 12.978], [5.739, 2.514, 9.735], [5.837, 8.398, 11.669], [6.688, 1.162, 6.434], [1.885, 6.058, 10.635], [2.917, 7.122, 7.53], [7.732, 6.871, 12.499], [9.655, 4.064, 19.831], [3.481, 0.657, 18.569], [0.759, 9.158, 20.039], [6.813, 0.153, 24.728], [7.934, 3.092, 19.233], [0.564, 0.416, 17.204], [8.743, 5.929, 23.088], [8.753, 9.672, 20.297], [6.881, 0.666, 15.754], [10.007, 3.889, 22.346], [0.699, 7.245, 15.375], [10.066, 10.348, 18.847], [9.383, 6.95, 18.713], [6.341, 5.941, 21.898], [2.733, 9.549, 19.678], [5.964, 5.805, 19.905], [0.167, 2.384, 21.222], [5.341, 5.73, 23.597], [9.536, 1.662, 19.662], [5.708, 2.072, 21.548], [0.719, 6.152, 19.651], [3.654, 9.321, 23.556], [6.934, 9.664, 19.547], [10.418, 5.788, 21.69], [7.68, 7.508, 22.381], [3.928, 2.416, 20.434], [5.668, 9.582, 17.769], [3.006, 7.767, 20.903], [6.726, 4.731, 24.571], [2.928, 8.171, 18.278], [0.446, 7.43, 22.852], [5.573, 9.772, 23.537], [4.233, 8.244, 16.654], [6.492, 7.96, 20.547], [7.487, 2.596, 22.638], [4.008, 5.22, 20.267], [6.563, 1.304, 19.56], [1.628, 3.407, 20.074], [2.065, 2.392, 22.472], [9.812, 5.522, 17.376], [2.818, 0.464, 22.3], [6.139, 7.8, 23.708], [9.169, 7.21, 20.838], [7.503, 9.11, 16.369], [6.448, 3.788, 20.383], [6.459, 0.185, 21.92], [4.699, 4.016, 22.574], [1.701, 0.941, 20.247], [3.587, 6.461, 24.099], [3.019, 3.962, 21.655], [9.221, 9.536, 15.381], [0.726, 9.14, 16.018], [8.622, 9.187, 22.999], [9.966, 0.721, 22.443], [7.744, 8.054, 18.105], [8.978, 2.316, 24.677], [4.031, 10.182, 20.966], [1.914, 5.555, 22.065], [4.534, 1.207, 23.124], [0.66, 4.141, 18.183], [4.783, 6.381, 18.14], [8.256, 0.845, 23.558], [2.308, 5.257, 17.724], [10.241, 9.176, 21.838], [8.38, 3.972, 23.772], [10.352, 8.445, 17.765], [2.738, 9.194, 15.882], [8.326, 0.042, 17.786], [2.537, 7.588, 22.855], [1.532, 9.519, 22.604], [4.239, 4.736, 16.776], [2.752, 6.429, 19.308], [5.997, 4.939, 15.645], [5.928, 6.514, 14.174], [3.883, 6.591, 15.544], [10.251, 2.268, 13.297], [7.842, 5.062, 16.607], [9.632, 6.813, 14.022], [8.002, 6.788, 15.306], [2.264, 2.676, 17.966], [5.539, 1.331, 14.305], [1.044, 7.083, 12.909], [3.724, 5.471, 13.121], [3.989, 2.655, 12.74], [9.181, 1.409, 16.118], [8.051, 3.036, 17.243], [2.085, 2.041, 15.97], [5.32, 1.222, 17.518], [2.107, 5.823, 14.555], [0.206, 3.001, 16.522], [7.575, 5.415, 18.725], [5.1, 3.258, 17.68]]}, "structure_after_r2SCAN": {"cell_angstrom": [10.5, 10.5, 30.0], "elements": "Si O O Si Si Si Si O O Si Si O Si O O O O O O Si O O Si O O O O Si O Si O Si O O O O O O Si O O O Si O Si O Si Si O Si O Si Si O O Si O O O O O O O Si O Si O O O O O O O O O O Hf O O O O O O Hf Hf O Hf Hf Hf Hf O Hf O O Hf Hf Hf O O O O O O Hf Hf O O O O O O O Hf O O Hf O O O O O Hf O Hf O O O O O O O Hf O Hf O Hf Hf O O O Hf O Hf Hf O Ho O O In In O O In O O O Ho O In In In O O O", "tags": "11100111110010101000110110011010100010101011100001110010100110110111010111121121121111111211121121112122112111212211122121112212122112112111221111111111111111111111", "positions_angstrom": [[0.662, 0.719, 13.071], [4.193, 4.314, 10.724], [1.91, 0.969, 12.097], [3.596, 3.694, 6.663], [5.059, 10.08, 8.483], [7.366, 3.313, 12.371], [3.076, 1.534, 19.238], [10.155, 10.186, 12.353], [8.599, 3.943, 13.244], [1.694, 7.464, 11.51], [6.963, 6.134, 8.25], [6.933, 4.547, 8.541], [9.947, 9.409, 10.927], [4.485, 0.013, 5.272], [6.042, 4.246, 12.651], [4.47, 0.942, 7.786], [1.135, 0.291, 14.567], [0.477, 1.61, 7.93], [4.698, 9.013, 7.335], [1.615, 8.083, 7.122], [0.442, 4.721, 14.017], [10.166, 5.742, 9.402], [4.222, 6.594, 6.616], [0.179, 4.059, 11.473], [7.864, 3.516, 10.843], [10.227, 4.294, 7.272], [6.672, 10.283, 8.649], [4.427, 9.134, 11.316], [4.358, 0.074, 12.165], [5.058, 1.201, 6.269], [7.012, 1.806, 12.755], [3.952, 9.093, 5.871], [9.979, 0.016, 9.748], [4.401, 7.62, 5.335], [2.312, 8.982, 5.912], [0.42, 6.954, 7.049], [0.705, 8.425, 10.636], [8.428, 6.353, 7.548], [4.281, 3.111, 9.642], [5.656, 6.439, 7.358], [3.18, 8.169, 11.635], [4.059, 3.789, 8.21], [3.415, 1.378, 11.762], [3.391, 1.868, 10.218], [7.179, 3.226, 9.417], [4.502, 2.638, 5.819], [7.608, 0.792, 7.75], [0.862, 3.185, 7.747], [8.03, 2.126, 8.622], [7.252, 7.648, 11.119], [4.6, 0.932, 15.637], [0.792, 4.898, 10.224], [9.959, 5.845, 7.788], [2.048, 3.235, 6.647], [8.513, 8.671, 10.933], [10.395, 0.1, 8.183], [6.916, 6.976, 9.652], [1.39, 3.783, 9.174], [3.802, 5.15, 6.014], [4.29, 9.633, 9.792], [6.235, 8.173, 15.16], [8.996, 0.065, 7.321], [3.392, 3.555, 15.331], [4.426, 4.151, 12.318], [0.916, 9.347, 7.922], [10.208, 3.734, 12.989], [5.772, 2.504, 9.727], [5.876, 8.49, 11.563], [6.688, 1.162, 6.434], [1.841, 6.019, 10.745], [2.917, 7.122, 7.53], [7.522, 6.683, 12.354], [10.031, 3.808, 19.688], [3.798, 0.204, 18.424], [1.128, 8.696, 19.904], [7.211, -0.38, 24.594], [8.385, 2.74, 19.114], [1.024, 0.046, 17.106], [9.141, 5.397, 22.954], [9.15, 9.227, 20.129], [7.58, 0.19, 15.375], [10.405, 3.356, 22.212], [1.308, 6.851, 15.503], [10.457, 9.978, 18.736], [9.829, 6.588, 18.592], [6.735, 5.427, 21.773], [3.088, 9.072, 19.535], [6.346, 5.272, 19.794], [0.593, 1.812, 21.216], [5.739, 5.197, 23.463], [9.934, 1.304, 19.574], [6.113, 1.549, 21.406], [1.174, 5.731, 19.483], [4.052, 8.788, 23.422], [7.32, 9.141, 19.424], [10.816, 5.244, 21.512], [8.078, 6.975, 22.248], [4.304, 1.914, 20.298], [6.101, 9.24, 17.607], [3.388, 7.29, 20.745], [7.123, 4.198, 24.437], [3.366, 7.764, 18.082], [0.843, 6.898, 22.718], [5.971, 9.239, 23.403], [4.626, 8.023, 16.446], [6.899, 7.449, 20.414], [7.885, 2.063, 22.504], [4.37, 4.709, 20.147], [6.935, 0.808, 19.441], [1.98, 2.899, 19.963], [2.463, 1.86, 22.338], [10.206, 5.171, 17.237], [3.215, -0.068, 22.166], [6.537, 7.267, 23.574], [9.601, 6.753, 20.721], [7.951, 8.715, 16.174], [6.873, 3.288, 20.282], [6.857, -0.348, 21.786], [5.097, 3.484, 22.44], [2.054, 0.453, 20.103], [3.985, 5.928, 23.966], [3.424, 3.455, 21.526], [9.748, 8.828, 15.156], [1.196, 8.807, 15.928], [9.02, 8.654, 22.865], [10.364, 0.188, 22.309], [8.159, 7.682, 17.973], [9.376, 1.784, 24.543], [4.422, 9.703, 20.797], [2.312, 5.023, 21.931], [4.932, 0.674, 22.99], [1.078, 3.778, 18.084], [5.198, 5.892, 18.113], [8.653, 0.312, 23.424], [2.707, 4.87, 17.535], [10.642, 8.617, 21.707], [8.778, 3.439, 23.639], [10.774, 8.089, 17.648], [3.179, 8.99, 15.642], [8.826, -0.34, 17.55], [2.935, 7.055, 22.721], [1.93, 8.987, 22.47], [4.736, 4.342, 16.694], [3.223, 5.991, 19.132], [6.419, 4.539, 15.538], [6.273, 6.204, 14.118], [4.353, 6.264, 15.553], [10.406, 2.147, 13.342], [8.248, 4.677, 16.494], [10.075, 6.743, 14.268], [8.305, 6.497, 15.277], [2.725, 2.311, 17.854], [6.022, 0.868, 14.226], [1.026, 7.31, 12.939], [3.81, 5.367, 13.113], [3.958, 2.604, 12.684], [9.635, 1.099, 16.006], [8.511, 2.641, 17.115], [2.536, 1.638, 15.881], [5.659, 0.867, 17.588], [2.472, 5.36, 14.74], [0.666, 2.666, 16.416], [7.95, 4.968, 18.604], [5.609, 2.91, 17.662]]}, "notes_on_the_results": {"known_limit": "Where our DFT code holds a lanthanide's 4f shell in the core, it uses pslibrary's PAW files with an added f projector. That projector was set by agreement with VASP, so a repeat in VASP isn't wholly independent. "}, "run_times": ["melt and quench of 2 cells with the learned potential PET-MAD, 64 runs (164 atoms): 1,989 to 6,169 s each on 4 vCPUs (AMD EPYC, Intel Xeon).", "r²SCAN relaxation in our DFT code, 128 runs (164 atoms): 141 to 1,187 s each on 16 vCPUs (AMD EPYC, Intel Xeon).", "HSE06 single point in our DFT code, 4 runs (164 atoms): 423 to 1,317 s each on 16 vCPUs (AMD EPYC, Intel Xeon)."]}